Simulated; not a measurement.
{"film": "amorphous In–Ga–Zn oxide (In:Ga:Zn = 1:1:4)", "defect": "an oxygen vacancy", "method": "Plane-wave PAW DFT in VASP 6.6.1, with the potentials In_d, Ga_d_GW, Zn, O and H, at 450 eV, in a periodic amorphous cell of about 72 metal atoms, made self-consistent at the one k-point (¼, ¼, ¼). Each run begins with a rough one in PBEsol, which in a charged cell gives a BRMIX warning, as it starts from neutral atoms. Every run is a single point at a structure that r²SCAN relaxed in our DFT code, in a cell that a learned potential had quenched. A defect's structure is a minimum from a search about one site. It needn't be the lowest there, nor its charge the stable one. The cell has one defect for about 100 O, and a uniform background cancels any charge. Its O are matched to the perfect film's by the least movement, which also names any vacant site, and a distance from the defect is from the nearest of that site and its H. r²SCAN and LAK are meta-GGAs, and HSE06 is a screened hybrid. A hyperfine coupling, as ESR or ENDOR sees it, is between the cell's one unpaired electron and a nucleus, with the atoms at rest, scalar relativity and no spin–orbit coupling. It has an isotropic (Fermi contact) part and a dipolar one, and its principal values include both. The core's polarisation is included for O, and left out for the metals. The nuclear g-factors are 5.586 for ¹H, −0.758 for ¹⁷O, 1.231 for ¹¹⁵In, 1.344 for ⁶⁹Ga and 0.350 for ⁶⁷Zn, from PySCF's table. An atom's spin is that within its own sphere, so the atoms' spins add up to less than one, and H's small sphere holds only about 37% of a neutral H atom's. The spread is the share of the atoms over which the spin lies, by the participation ratio of their spins' sizes. The pattern's standard deviation is that in field of all the ESR lines together, resolved splittings included, from the couplings of all the cell's In, Ga and H, taken as those isotopes, over all directions, at a g of 2 and in a much greater field. It isn't one line's width, and where one nucleus gives most of it, ESR may see separate lines. In, Ga and Zn count as bonded to O within 2.65, 2.35 and 2.5 Å, and to H within 2.45, 2.2 and 2.25, and H to O within 1.3.", "film's_making": "The film is modelled by 6 cubic, periodic and stoichiometric cells of 156 atoms, with no surface and no hydrogen of their own. A learned potential cooled each from a melt, at 10 K/ps from 1,900 to 700 K, at no pressure. 2 more of this film's cells were dropped for beginning to crystallise. r²SCAN relaxed the cells to zero pressure, though a cube keeps a shear stress of about 1 GPa, and aged them: it put a vacancy (neutral, and +2) or a proton at each O, or a hydride beside each metal atom, relaxed, undid that and relaxed again, and kept any form that was over 0.04 eV lower with no O–O or metal–metal bond. A wider search can still find lower ones. A sputtered or ALD film isn't made so, and its structure may differ.", "known_errors": "Such a form is almost never the stable one, and many sites have none. Of about 2,100, 99% lay over the mean of the two neighbouring charges in HSE06, and a neutral H atom by 1.7 to 3.2 eV. In eight small radicals in r²SCAN, each element's largest principal values were on average within 3% of those of PySCF with all electrons. In another, whose spin lies in a p orbital of O, r²SCAN's isotropic part there was 50% too large, and HSE06's 4%. At a Zn with spin in its d shell, the core's term that is left out can exceed the isotropic coupling. In six defects' cells in r²SCAN, four k-points moved the largest isotropic coupling by at most 3%, though in three the gap closed, so a larger cell, which wasn't tried, might not hold the electron so. LAK's and HSE06's values are at r²SCAN's structure, and would differ at their own. No second code has repeated a film.", "lab_check": "Against the largest principal values at ten nuclei, of interstitial Zn in ZnSe, H in CaF₂, muonium in MgO and the radicals ZnH, GaO and InO, HSE06's median miss was 5%, with eight within 30%, which passes our bars of 15% and three quarters. r²SCAN's was 5%, and LAK's 6%. But the only Ga and In among them, in GaO and InO, were 46 and 68% too small in HSE06, 30 and 44% in r²SCAN, and 10 and 12% in LAK. We found no measured coupling of a vacancy, or in a film.", "series": "Hyperfine couplings: oxygen vacancies in amorphous In–Ga–Zn oxide (In:Ga:Zn = 1:1:4)", "cell": {"name": "cell 6, site 102", "atoms_with_no_defect": "In12 Ga12 Zn48 O84", "side_Å": 12.51, "film's_density_g/cm³": 5.7}, "charge": "+1", "metals_about_the_vacant_site_in_the_perfect_film": "Zn4", "electrons": "one more than O²⁻, OH⁻, H⁻ and H₂ need", "spin's_spread": {"r²SCAN": 0.086, "LAK": 0.085, "HSE06": 0.072}, "atom_with_the_most_spin_in_its_sphere": {"r²SCAN": "Zn 39", "LAK": "Zn 39", "HSE06": "Zn 39"}, "nuclei,_which_are_any_H_and_the_atoms_with_the_most_spin_or_contact_density": [{"nucleus": "⁶⁷Zn of atom 39", "neighbours": "O at 1.91, 1.98 and 2.06 Å; nearest metal Zn at 2.86 Å", "from_the_defect_Å": 1.83, "in_the_perfect_film": "O at 1.91, 1.92, 1.99 and 2.09 Å; nearest metal In at 2.99 Å", "moved_from_there_Å": 0.12, "spin_in_s,_p_and_d": {"r²SCAN": "0.049 0.054 0.002", "LAK": "0.051 0.057 0.000", "HSE06": "0.053 0.056 0.002"}, "isotropic_coupling_MHz": {"r²SCAN": 220, "LAK": 219, "HSE06": 231}, "principal_values_MHz": {"r²SCAN": [210, 212, 239], "LAK": [208, 210, 238], "HSE06": [220, 222, 250]}}, {"nucleus": "⁶⁷Zn of atom 60", "neighbours": "O at 1.93, 1.95 and 1.99 Å; nearest metal Zn at 2.89 Å", "from_the_defect_Å": 1.93, "in_the_perfect_film": "O at 1.94, 1.95, 1.99 and 2.02 Å; nearest metal Zn at 2.95 Å", "moved_from_there_Å": 0.09, "spin_in_s,_p_and_d": {"r²SCAN": "0.020 0.034 0.010", "LAK": "0.020 0.035 0.010", "HSE06": "0.023 0.036 0.008"}, "isotropic_coupling_MHz": {"r²SCAN": 90, "LAK": 82, "HSE06": 96}, "principal_values_MHz": {"r²SCAN": [81, 84, 104], "LAK": [73, 76, 97], "HSE06": [88, 90, 111]}}, {"nucleus": "¹⁷O of atom 146", "neighbours_(and_how_many_O_each_metal_has)": "Zn at 1.90 Å (3 O), Zn at 2.00 Å (4 O), Zn at 2.03 Å (5 O), Zn at 2.06 Å (4 O)", "from_the_defect_Å": 2.94, "in_the_perfect_film": "Zn at 1.93 Å (4 O), Zn at 1.99 Å (4 O), Zn at 2.00 Å (4 O), Zn at 2.05 Å (4 O)", "moved_from_there_Å": 0.18, "spin_in_s,_p_and_d": {"r²SCAN": "0.002 0.056 0.000", "LAK": "0.002 0.056 0.000", "HSE06": "0.002 0.049 0.000"}, "isotropic_coupling_MHz": {"r²SCAN": -12.5, "HSE06": -11.3}, "principal_values_MHz": {"r²SCAN": [-1.6, -1.8, -34.2], "LAK": [-4.7, -4.9, -35.3], "HSE06": [-1.6, -1.7, -30.5]}}, {"nucleus": "¹⁷O of atom 147", "neighbours_(and_how_many_O_each_metal_has)": "Ga at 1.85 Å (4 O), Zn at 1.93 Å (4 O), Zn at 1.95 Å (3 O)", "from_the_defect_Å": 3.22, "in_the_perfect_film": "Ga at 1.85 Å (4 O), Zn at 1.92 Å (4 O), Zn at 1.99 Å (4 O)", "moved_from_there_Å": 0.04, "spin_in_s,_p_and_d": {"r²SCAN": "0.002 0.049 0.000", "LAK": "0.002 0.048 0.000", "HSE06": "0.002 0.048 0.000"}, "isotropic_coupling_MHz": {"r²SCAN": -15.2, "HSE06": -14.8}, "principal_values_MHz": {"r²SCAN": [-5.5, -5.7, -34.5], "LAK": [-8.8, -9.1, -35.9], "HSE06": [-5.2, -5.3, -33.8]}}, {"nucleus": "⁶⁷Zn of atom 69", "neighbours": "O at 1.90, 1.91 and 1.98 Å; nearest metal Zn at 2.86 Å", "from_the_defect_Å": 2.0, "in_the_perfect_film": "O at 1.93, 1.95, 1.99 and 2.02 Å; nearest metal Zn at 2.96 Å", "moved_from_there_Å": 0.09, "spin_in_s,_p_and_d": {"r²SCAN": "0.006 0.023 0.014", "LAK": "0.005 0.023 0.015", "HSE06": "0.008 0.025 0.011"}, "isotropic_coupling_MHz": {"r²SCAN": 25.2, "LAK": 17.3, "HSE06": 33.1}, "principal_values_MHz": {"r²SCAN": [18.3, 20.1, 37.3], "LAK": [10.0, 11.8, 30.1], "HSE06": [26.3, 27.7, 45.5]}}, {"nucleus": "¹¹⁵In of atom 11", "neighbours": "O at 2.11, 2.18, 2.18, 2.23, 2.25 and 2.35 Å; nearest metal Zn at 3.03 Å", "from_the_defect_Å": 4.49, "in_the_perfect_film": "O at 2.10, 2.17, 2.18, 2.20, 2.25 and 2.37 Å; nearest metal Zn at 2.99 Å", "moved_from_there_Å": 0.06, "spin_in_s,_p_and_d": {"r²SCAN": "0.001 0.000 0.000", "LAK": "0.001 0.000 0.000", "HSE06": "0.001 0.000 0.000"}, "isotropic_coupling_MHz": {"r²SCAN": 29.6, "LAK": 21.6, "HSE06": 30.7}, "principal_values_MHz": {"r²SCAN": [29.0, 29.1, 30.6], "LAK": [21.1, 21.2, 22.4], "HSE06": [30.1, 30.2, 31.8]}}], "ESR_pattern's_standard_deviation_mT": {"whole": {"r²SCAN": 3.4, "LAK": 2.6, "HSE06": 3.5}, "without_the_nucleus_that_adds_most": {"r²SCAN": 1.5, "LAK": 1.3, "HSE06": 1.6}}, "run_times": ["r²SCAN single point with spin, and hyperfine couplings, in VASP (155 atoms): 1,022 s on 16 vCPUs (Intel Xeon).", "LAK single point with spin, and hyperfine couplings, in VASP (155 atoms): 1,918 s on 16 vCPUs (AMD EPYC).", "HSE06 single point with spin, and hyperfine couplings, in VASP (155 atoms): 3,532 s on 32 vCPUs (AMD EPYC)."]}